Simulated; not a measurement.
{"material": "C2/c Nb₂O₅(100) on P6₃/mmc Ti(10-10)", "what": "A dielectric film's permittivity, and the inverse capacitance of its ideal interface, calculated in r²SCAN+rVV10", "check_against_measurements": "The interface capacitance from this method failed its check against measurements, so it is only an ideal, abrupt interface's and shouldn't be taken for a real device's. On six measured capacitors it did worse than guessing, being about 60 m²/F too low for two of amorphous Al₂O₃, for which sapphire stood in, and from 7 too low to 9 too high for the others. The permittivities were far better than guessing, but also missed the bars that were set beforehand: the static one through a few crystals with soft modes, and the electronic one narrowly.", "cell": {"method": "Both lattices are from r²SCAN+rVV10 in VASP, and the electrode is strained to fit the film. This is the pair's smallest fit, whose faces needn't be those that would grow. The learned potential PET-MAD, with D3's dispersion, relaxed 32 placings and chose the endings and how the two lie. r²SCAN+rVV10 in our DFT code then relaxed the stack to 0.01 eV/Å, within any symmetry that it nearly had, and with the electrode's last 3 Å held where that potential left it. The DFT runs have no spin. It wasn't searched for unstable modes, and nothing tests whether the two would react.", "film": {"bulk_lattice_lengths_A": [12.77, 4.868, 5.545], "atoms": 112, "thickness_between_outer_atoms_A": 23.6, "plane_at_the_interface_before_relaxing": "4 O"}, "electrode": {"bulk_lattice_lengths_A": [2.93, 2.93, 4.638], "atoms": 32, "thickness_between_outer_atoms_A": 8.8, "plane_at_the_interface_before_relaxing": "4 Ti", "strain_in_the_plane": "+3.9% and −4.4%"}, "shortest_distance_across": "1.89 Å, from the electrode's Ti to the film's O"}, "with_frozen_ions": {"method": "r²SCAN+rVV10, with electrons and then holes drawn in by a charged sheet over the film. The ions are frozen.", "program": "our DFT code", "no_value": "The gate changed the filling of the film's own levels by more than our limit, which is 2% of the added carriers, with both electrons and holes. That says nothing of a real stack's leakage, since this functional's gaps are too narrow and the levels may belong to the film's cut faces."}, "bulk_crystal": {"method": "The dielectric response of the film's bulk crystal in r²SCAN+rVV10, along the film's normal, at 0 K and in a fixed cell", "program": "our DFT code", "known_error": "Against measurements, the electronic value was 5% too high on average (41 crystals). The static one was a median of 5% off (43), but up to 60% too high where a mode is soft, and over three times too high in rutile.", "pressure_at_this_lattice_GPa": 0.1, "static_permittivity": 39.3, "electronic_permittivity": 5.78}, "structure": {"about": "As relaxed above. The first 112 atoms are the film's.", "cell_in_the_plane_A": [[0.0, 5.545], [-9.736, 0.0]], "symbols": "O O Nb Nb O O O O O O Nb Nb O O O O Nb Nb O O O O O O Nb Nb O O O O Nb Nb O O O O O O Nb Nb O O O O Nb Nb O O O O O O Nb Nb O O O O Nb Nb O O O O O O Nb Nb O O O O Nb Nb O O O O O O Nb Nb O O O O Nb Nb O O O O O O Nb Nb O O O O Nb Nb O O O O O O Nb Nb O O Ti Ti Ti Ti Ti Ti Ti Ti Ti Ti Ti Ti Ti Ti Ti Ti Ti Ti Ti Ti Ti Ti Ti Ti Ti Ti Ti Ti Ti Ti Ti Ti", "positions_A": "-2.40 3.59 38.50; -2.73 0.81 38.50; -1.49 1.96 37.71; -3.65 4.73 37.71; -0.25 0.55 37.69; -4.89 3.32 37.69; -3.07 4.85 35.92; -2.07 2.07 35.92; -4.73 1.21 34.59; -0.41 3.98 34.59; -3.75 5.29 34.19; -1.39 2.52 34.19; -2.92 3.41 33.38; -2.22 0.64 33.38; -4.65 5.13 32.29; -0.48 2.36 32.29; -3.82 3.25 31.47; -1.31 0.47 31.47; -2.85 1.79 31.08; -2.29 4.56 31.08; -0.62 0.95 29.75; -4.52 3.72 29.75; -2.29 2.88 28.41; -2.85 5.65 28.40; -1.31 1.42 28.03; -3.83 4.18 28.03; -0.48 5.08 27.21; -4.65 2.31 27.20; -2.22 1.25 26.12; -2.92 4.01 26.12; -1.39 4.91 25.33; -3.73 2.15 25.28; -0.40 3.46 24.92; -4.74 0.70 24.91; -3.06 2.59 23.54; -2.11 5.37 23.59; -4.80 4.45 22.26; -0.29 1.66 22.27; -3.83 2.99 21.83; -1.26 0.18 21.94; -2.73 1.23 20.95; -2.33 4.02 20.90; -4.66 2.73 19.92; -0.38 5.58 19.95; -3.69 1.06 19.28; -1.43 3.86 19.13; -2.40 5.43 18.24; -2.60 2.60 18.29; -0.18 4.03 17.56; -4.80 1.28 17.63; -2.39 1.36 15.79; -2.37 3.86 15.86; -1.13 5.45 16.36; -3.90 2.62 16.39; -9.67 4.21 15.06; -4.84 1.13 15.07; -7.27 3.59 38.51; -7.60 0.81 38.51; -6.36 1.96 37.71; -8.52 4.73 37.71; -5.12 0.55 37.69; -9.75 3.32 37.69; -7.93 4.85 35.92; -6.94 2.07 35.92; -9.59 1.21 34.59; -5.28 3.98 34.58; -8.61 5.29 34.19; -6.26 2.52 34.19; -7.78 3.41 33.38; -7.09 0.64 33.38; -9.52 5.13 32.29; -5.35 2.36 32.29; -8.69 3.25 31.47; -6.18 0.48 31.47; -7.71 1.79 31.08; -7.16 4.56 31.08; -5.49 0.95 29.75; -9.38 3.72 29.75; -7.15 2.88 28.41; -7.71 5.65 28.41; -6.17 1.42 28.02; -8.68 4.19 28.04; -5.35 5.08 27.20; -9.52 2.31 27.21; -7.09 1.26 26.12; -7.78 4.03 26.12; -6.26 4.92 25.31; -8.61 2.15 25.31; -5.27 3.47 24.91; -9.59 0.69 24.92; -7.88 2.62 23.57; -6.98 5.39 23.56; -9.62 4.43 22.26; -5.23 1.66 22.21; -8.53 2.97 21.84; -6.29 0.20 21.86; -7.70 1.25 20.93; -7.15 4.03 20.94; -9.70 2.84 19.98; -5.14 5.53 19.95; -8.85 1.20 19.12; -6.16 3.96 18.97; -7.45 5.55 18.48; -7.55 2.73 18.51; -4.82 4.06 17.43; -9.69 1.22 17.43; -7.13 1.77 16.23; -7.29 4.80 15.33; -6.16 5.55 16.88; -8.22 3.38 16.57; -4.89 3.73 14.99; -0.09 0.92 14.89; -9.15 4.76 6.00; -9.15 1.98 6.90; -0.63 5.45 8.39; -0.66 2.67 9.36; -9.17 4.76 10.90; -9.11 2.04 11.77; -0.69 5.29 13.41; -0.94 2.61 14.84; -1.85 0.60 6.00; -1.85 3.37 6.90; -3.07 1.29 8.39; -3.05 4.02 9.33; -1.83 0.47 10.92; -1.72 3.05 12.07; -3.15 1.11 13.92; -3.15 4.01 14.04; -4.29 1.99 6.00; -4.28 4.76 6.90; -5.50 2.68 8.39; -5.49 5.49 9.34; -4.27 2.08 11.10; -4.20 4.92 11.74; -5.67 2.46 13.60; -5.64 5.20 13.94; -6.72 3.37 6.00; -6.72 0.60 6.90; -7.94 4.07 8.39; -7.92 1.33 9.35; -6.64 3.48 11.04; -6.86 0.70 11.85; -8.14 3.83 13.67; -7.98 1.27 14.59"}, "notes_on_the_results": {"warnings": ["At the interface, 3 O of the film's atoms lost at least half of their bonds within it."]}, "run_times": ["structure search with the learned potential PET-MAD and D3 (144 atoms): 347 s on 16 vCPUs (AMD EPYC).", "r²SCAN+rVV10 relaxation of the stack in our DFT code (144 atoms): 537 s on 32 vCPUs (AMD EPYC).", "r²SCAN+rVV10 gating of the stack with frozen ions in our DFT code, 2 runs (144 atoms): 468 to 632 s each on 32 vCPUs (AMD EPYC).", "r²SCAN+rVV10 dielectric response of the bulk crystal in our DFT code (14 atoms): 146 s on 16 vCPUs (AMD EPYC)."]}